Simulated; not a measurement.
{"formula": "CrSO4·3H2O", "space_group": "Cc", "property": "altermagnetism and spin splitting", "method": {"name": "r²SCAN+U (U = 1 eV on Cr)", "program": "dft", "known_error": "Its classing of a given order agreed with a second analysis for all 137 antiferromagnets in our tests, so it is as sure as the calculated order and structure."}, "notes": ["In the calculated order, spins are opposed in all of the Cr–Cr pairs at 5.16 Å and in none at 5.43 Å. The real crystal's pattern can be another.", "The remaining notes are on the crystal's structure and ground state.", "In our tests on oxides, the gap in r²SCAN with a U missed measured ones by 0.5 eV on average, and was about as often too wide as too narrow.", "r²SCAN+U can choose the wrong magnetic order, or give one to a crystal that really has none."], "values": {"is_altermagnet": false, "largest_spin_moment_within_a_sphere_μB": 3.15, "best_other_order_less_best_altermagnet_meV_per_magnetic_atom": -1.4}, "structure": {"cell": {"a": 5.629, "b": 13.27, "c": 7.485, "beta": 95.21}, "sites": [["Cr", "4a", 0, 0.134, 0], ["H", "4a", 0.0501, 0.3348, 0.5351], ["H", "4a", 0.0862, 0.105, 0.3567], ["H", "4a", 0.1855, 0.3092, 0.7252], ["H", "4a", 0.2341, 0.1977, 0.2927], ["H", "4a", 0.3654, 0.0811, 0.7925], ["H", "4a", 0.3894, 0.0252, 0.9795], ["S", "4a", 0.2386, 0.3832, 0.0808], ["O", "4a", 0.021, 0.4406, 0.1118], ["O", "4a", 0.1684, 0.1321, 0.2563], ["O", "4a", 0.1829, 0.3006, 0.9518], ["O", "4a", 0.1996, 0.309, 0.5949], ["O", "4a", 0.3207, 0.0859, 0.9166], ["O", "4a", 0.3313, 0.3351, 0.2544], ["O", "4a", 0.4207, 0.4507, 0.0158]], "relaxed_in": "r²SCAN+U (U = 1 eV on Cr)", "starting_structure": "a calculated one from the Materials Project"}, "ground_state": {"method": "r²SCAN+U", "program": "dft", "energy_above_hull_meV_per_atom": 62, "magnetic_order": "antiferromagnetic"}, "notes_on_the_results": {"notes": ["It isn't an altermagnet, since a translation takes one spin's atoms to the other's, which makes the two spins' bands the same at every k-point. Of the orders that were searched, the best altermagnet lies 1.4 meV per Cr higher. That compares the best order of each sort on the structure and k-points of the search's rougher runs, and so leaves out what each gains by relaxing."]}}